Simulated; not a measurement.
{"formula": "MoCrRh6", "space_group": "P4/mmm", "property": "orbital make-up of the electronic states", "method": {"name": "r²SCAN, with Löwdin's projections of the states", "program": "our DFT code", "known_error": "In our tests on 61 crystals, our DFT code and VASP agreed within 0.05 eV on a centre and 1 point on a share nine times in ten, but another choice of orbitals often changes a share by 10 to 60% of itself, and typically moves a centre by 0.1 eV, or by 0.3 for an early metal's d and 0.7 for a metal's p."}, "notes": ["Our DFT code projects the states on free atoms' orbitals, made orthogonal by Löwdin's method, and our own script averages over energy, so counts and shares are approximate.", "A shell's centre is the mean energy of the middle 80% of its filled states, over all its element's atoms, and its marks are the means around their 10% and 90% points. Its count includes its share of the bonds, so a formally empty shell has one too.", "Energies are from the Fermi level, and states are counted down to −12 eV, or −17 for Mo 4d and Cr 3d. A shell may have gaps between its marks, so its centre is a mean and needn't be a level. Weight in a distant band can pull a mark far out, and the centre too.", "Densities of states are of both spins, and are converged to about 5%, except beside narrow peaks and in dips. Those at the Fermi level are averaged over about 0.1 eV, so beside a steep edge they take in its tail.", "The rest of the states lies in shells that aren't named, such as most elements' outer s, or in no orbital, as between the atoms. Most metals' empty p shells aren't projected on, so their neighbours' counts and shares take in part of that weight.", "The remaining notes are on the crystal's structure and ground state.", "r²SCAN puts the magnetic metals Cr, Fe and Co too low in energy beside many of their compounds, so one that has been made can seem unstable, most of all where that element is among its competing phases.", "r²SCAN can give a metal moments that are too large, or that the real one lacks, and can choose the wrong order."], "values": {"filled_shells": {"Mo 4d": {"electrons_per_atom": 5.0, "centre_eV": -3.29, "lower_mark_eV": -5.6, "upper_mark_eV": -0.7}, "Cr 3d": {"electrons_per_atom": 4.9, "centre_eV": -2.15, "lower_mark_eV": -4.8, "upper_mark_eV": -0.4}, "Rh 4d": {"electrons_per_atom": 8.2, "centre_eV": -3.13, "lower_mark_eV": -5.4, "upper_mark_eV": -0.9}}, "states_at_the_fermi_level_per_eV_per_atom": 0.84, "mean_states_per_eV_per_atom_in_ranges_from_the_fermi_level": {"−1.5 to 0 eV": 1.14, "−0.3 to 0 eV": 0.82, "0 to 0.3 eV": 0.89, "0 to 1.5 eV": 0.96}, "shares_at_the_fermi_level_percent": {"Rh 4d": 62, "Cr 3d": 19, "Mo 4d": 10, "the rest": 9}, "states_at_the_fermi_level_per_eV_per_atom_of_its_element": {"Mo 4d": 0.64, "Cr 3d": 1.27, "Rh 4d": 0.69}}, "structure": {"cell": {"a": 5.388, "c": 3.811}, "sites": [["Mo", "1a", 0, 0, 0], ["Cr", "1c", 0.5, 0.5, 0], ["Rh", "2f", 0, 0.5, 0], ["Rh", "4k", 0.2488, 0.2488, 0.5]], "relaxed_in": "r²SCAN", "starting_structure": "a calculated one from the Alexandria database"}, "ground_state": {"method": "r²SCAN", "program": "our DFT code", "energy_above_hull_meV_per_atom": 14, "magnetic_order": "ferromagnetic"}, "repeats": [{"of": "the analysis of the shells", "report": ["Our own script projected VASP's r²SCAN states of our DFT code's structure on free atoms' orbitals, made orthogonal by Löwdin's method, so counts and shares are approximate.", "Filled states per atom, of the shells that this analysis covers, with their centre, and in brackets their mean energies around the 10% and the 90% mark: Mo 4d, 5.0 electrons at −3.30 eV (−5.60 to −0.70); Cr 3d, 4.9 electrons at −2.16 eV (−4.78 to −0.39); Rh 4d, 8.2 electrons at −3.13 eV (−5.35 to −0.90).", "Energies are from the Fermi level, and states are counted down to −12 eV, or −17 for Mo 4d and Cr 3d. A shell may have gaps between its marks, and a little weight in a distant band can pull either one far out."]}, {"of": "the analysis of the Fermi level", "report": ["Our own script projected VASP's r²SCAN states of our DFT code's structure on free atoms' orbitals, made orthogonal by Löwdin's method, so counts and shares are approximate.", "States at the Fermi level, per eV and per atom of each element: Mo 4d 0.652, Cr 3d 1.306 and Rh 4d 0.713. So the states there are 10% Mo 4d, 19% Cr 3d, 62% Rh 4d and 9% in other orbitals.", "All the states, of both spins, per eV and atom: 0.858 at the Fermi level. Below it they average 0.815 over 0.3 eV and 1.136 over 1.5 eV, and above it 0.888 and 0.962.", "Within 1.5 eV of the Fermi level, and averaged over about 0.1 eV, that density is highest (1.59) at the lower end of that range. It is lowest (0.75) at +0.85 eV."]}], "notes_on_the_results": {"notes": ["Within 1.5 eV of the Fermi level the density of states, per eV and atom and averaged over about 0.1 eV, is highest (1.59) at the lower end of that range. Within 1.5 eV of the Fermi level it is lowest (0.75) at +0.85 eV."]}, "run_times": {"this_property": ["Our DFT code, r²SCAN single point with density of states (8 atoms, 441 k-points, 2,448-point k-mesh for the density of states, spin-polarised): 29 s on 16 vCPUs (AMD EPYC)."]}}